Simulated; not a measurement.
{"formula": "C8H7NS", "space_group": "P2_1", "property": "refractive index and optical absorption", "method": {"name": "r²SCAN+rVV10 by independent particles, moved to HSE06's gap, without excitons, local fields, phonons or spin–orbit coupling", "program": "dft", "known_error": "In our tests on three crystals of molecules or rare-gas atoms the refractive index was 6 to 9% too high, partly because their relaxed cells are denser than the measured ones."}, "notes": ["Local fields, which are strong in a molecule or a molecular ion, would lower the index most along its bonds, and can halve the birefringence.", "The onsets rest on HSE06's gap, which is too narrow in such crystals, and leave out excitons, which lower a real edge and so take back much of that error, or reverse it. In our two tests, that gap lay 0.3 and 0.4 eV above the measured edge of absorption.", "Coordinates of k are in the reciprocal axes of the conventional cell.", "The remaining notes are on the crystal's structure and ground state.", "In a crystal of molecules, the gap in r²SCAN+rVV10 was typically 35 to 45% narrower than by G₀W₀ in our tests."], "values": {"refractive_index_at_long_wavelengths": 1.81, "electronic_permittivity": 3.27, "refractive_index_at_589_nm": 1.85, "refractive_index_at_589_nm_by_polarisation": {"along b": 1.67, "at 16° from c": 1.89, "at 23° from a": 1.99}, "birefringence_at_long_wavelengths": 0.287, "birefringence_at_589_nm": 0.316, "abbe_number": 24, "onset_of_direct_absorption_at_1_per_μm_eV": 4.59, "onset_above_band_gap_eV": 0.1, "onset_of_direct_absorption_at_10_per_μm_eV": 4.88, "direct_absorption_at_589_nm_per_μm": 0, "efficiency_of_an_ideal_solar_cell_0.5_μm_thick_by_direct_absorption_percent": 0.0}, "structure": {"cell": {"a": 5.9, "b": 7.249, "c": 8.401, "beta": 97.09}, "sites": [["C", "2a", 0.0418, 0, 0.0034], ["C", "2a", 0.0869, 0.9372, 0.2977], ["C", "2a", 0.1177, 0.988, 0.8537], ["C", "2a", 0.1722, 0.9265, 0.1384], ["C", "2a", 0.3259, 0.9038, 0.8381], ["C", "2a", 0.3804, 0.8414, 0.1219], ["C", "2a", 0.4571, 0.8303, 0.9722], ["C", "2a", 0.4558, 0.1068, 0.4501], ["H", "2a", 0.0132, 0.042, 0.7487], ["H", "2a", 0.0986, 0.45, 0.7119], ["H", "2a", 0.1203, 0.5656, 0.984], ["H", "2a", 0.1423, 0.8222, 0.3763], ["H", "2a", 0.3858, 0.8947, 0.7215], ["H", "2a", 0.3822, 0.2625, 0.04], ["H", "2a", 0.4801, 0.7803, 0.2259], ["N", "2a", 0.3491, 0.5804, 0.5184], ["S", "2a", 0.1774, 0.1511, 0.4102]], "relaxed_in": "r²SCAN+rVV10", "starting_structure": "a measured one from the Crystallography Open Database"}, "ground_state": {"method": "r²SCAN+rVV10", "program": "dft", "energy_above_hull_meV_per_atom": 234, "magnetic_order": "none"}, "notes_on_the_results": {"notes": ["Every transition is moved up by 0.81 eV, which makes the least direct gap 4.59 eV, as in HSE06. The band gap in HSE06 is 4.49 eV, and without phonons nothing is absorbed between the two.", "The transition across r²SCAN+rVV10's least direct gap, at a point near k = (0.04, 0, 0.05), is weak: its Kane energy 2|p|²/m is 0.42 eV, as a mean over polarisations. The first transition at that point whose mean Kane energy is 1 eV or more lies 1.02 eV higher.", "The polarisations' onsets lie close together: their spread, from where one reaches 1 per μm to where all do, is 0.03 eV.", "Up to 12 eV, the mean ε₂, smoothed by 0.1 eV, has peaks of 2.6 at 5.3 eV, 5.2 at 6.0 eV and 2.5 at 10.5 eV.", "The remaining notes are on the crystal's structure and ground state.", "Its volume ends 6% smaller than in the measured structure from which it began. The calculation leaves out thermal and zero-point expansion."]}, "run_times": {"this_property": ["HSE06 single point with band energies (34 atoms, 16 k-points, bands at 5 k-points): 25 s on 16 vCPUs (AMD EPYC).", "r²SCAN+rVV10 single point with independent-particle optics (34 atoms, 48 k-points, 24-point k-mesh for the optics, 135 bands, k·p interpolation between the k-points): 22 s on 16 vCPUs (AMD EPYC).", "r²SCAN+rVV10 single point with independent-particle optics (34 atoms, 48 k-points, 1 k-point for the optics, 53 empty bands): 23 s on 16 vCPUs (AMD EPYC).", "Together these used 19 vCPU-minutes."]}}